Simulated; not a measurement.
{"film": "amorphous In–Zn oxide (In:Zn = 1:3)", "atoms_in_a_cell": {"In": 18, "Zn": 54, "O": 81}, "method": "Plane-wave PAW calculations in our DFT code, on periodic amorphous cells of about 72 metal atoms, which a learned potential quenched and r²SCAN relaxed. The other methods are single points there, and the nuclei are at rest. DD-PBE0 has 1/ε∞ of exact exchange, and HISS is a double range-separated hybrid. DD-RSH-CAM has Thomas and Fermi's range here, counting the d shells, which isn't fitted to ε(q) as the published method's is. In the gaps that share is 0.252 and that range 1.29 Å⁻¹, while for ε∞ DD-PBE0's share is 1.11 over r²SCAN's ε∞ of the cell. The structures are from the one k-point (¼, ¼, ¼), and the levels and masses from a 2×2×2 mesh that includes Γ. Permittivities are by perturbation theory, with the field on a shifted 2×2×2 mesh. The middle of the smooth cutoff is at 540 eV, or 510 in the hybrids and 570 in TASK, and the ageing's trials were at 330.", "film's_making": "The film is modelled by 7 cubic, periodic and stoichiometric cells of 153 atoms, with no surface and no hydrogen of their own. A learned potential cooled each from a melt, at 30 K/ps from 1,900 to 700 K, at no pressure. Most compositions were cooled more slowly, but those like this one then tend to crystallise. 3 more of this film's cells were dropped for beginning to crystallise. r²SCAN relaxed the cells to zero pressure, though a cube keeps a shear stress of about 1 GPa, and aged them: it put a vacancy (neutral, and +2) or a proton at each O, or a hydride beside each metal atom, relaxed, undid that and relaxed again, and kept any form that was over 0.04 eV lower with no O–O or metal–metal bond. A wider search can still find lower ones. A sputtered or ALD film isn't made so, and its structure may differ.", "definitions": "The gap is from the highest filled level to the lowest empty one. The former is a localised tail state, so it isn't a Tauc gap. An edge's zero is the electrostatic potential within 0.5 Å of the O nuclei, less the free atom's, as a mean. It depends on the PAW datasets, so only changes between films in one method mean anything. Those aren't band offsets, since the zero moves with O's neighbours, as a core level does. The mass is the mean of three at the conduction band's minimum, with no carriers. The ions' part is harmonic and at fixed strain, and one soft mode can raise it greatly, so a film's is its cells' median. A metal atom is bonded to each O within 2.65 Å for In, 2.4 for Ga and 2.5 for Zn. The number of atoms that a state is spread over is the inverse of the sum of their shares' squares. Bragg strength is the mean of the three largest |⟨exp(ik·r)⟩|², and crystal-like atoms are counted by Steinhardt's q₆, each for the more ordered of the cations and the anions. A cell that passed 0.35 or 25% was dropped.", "known_errors": "In one cell of InGaZnO₄, Γ alone gave gaps within 0.05 eV (1.1%) of this mesh's in r²SCAN, TASK, HSE06, PBE0, DD-RSH-CAM and G₀W₀, and finer meshes raised r²SCAN's ε∞ by 0.4%. G₀W₀'s gap there, at Γ, was 21% wider from HSE06 than from r²SCAN. Before any ageing, eight cells of InGaZnO₄ that were three times as large had mean gaps at Γ 11 ± 4% narrower in r²SCAN and 7 ± 2% in HSE06 than eight of this size (with standard errors). So the gap isn't converged in size, probably since a larger cell holds a deeper tail state. In r²SCAN those cells were 1.3 ± 0.8% denser, and their mean bonds 0.1 to 0.2% longer. For ten cells drawn at random across the films, r²SCAN in VASP (at 600 eV, with its own PAW datasets) gave gaps at Γ 1.2 to 2.7% narrower than our DFT code's, and pressures of 0.8 to 1.1 GPa, which our DFT code's stiffnesses turn into 0.8 to 1.2% more volume. With harder datasets, at 750 eV and Γ alone, one of them had −0.6 GPa.", "lab_check": "Against measured films, r²SCAN's densities of InGaZnO₄, In₂O₃ and Ga₂O₃ were 2.3% off and the peaks of six bond lengths 0.9% (root mean squares), within our bars of 5 and 2%. Ten measured gaps, of eight compositions from In:Ga:Zn 1:0:1 to Ga₂O₃, were compared with the nearest of ours. On average HSE06's were 21% too narrow, which misses our bar of 15%, r²SCAN's 56%, TASK's 25% and those of G₀W₀ on r²SCAN 6%, while HISS's were 8% too wide, DD-PBE0's 9% and DD-RSH-CAM's 34%. A measured gap is an extrapolated onset, which leaves out the tail states that set these. HSE06's changes with composition were off by 18% of the measured changes (0.14 eV), within our bar of 50%. With no bar set, for InGaZnO₄ and Ga₂O₃ the root of DD-PBE0's ε∞ was 3 to 5% under the refractive index at 620 to 980 nm, and that ε∞ with the ions' part was 1 and 10% over the static permittivity. The masses and edges weren't checked.", "cell": 7, "structure_in_r²SCAN": {"cube's_side_Å": 12.4215, "positions_Å": ["In 12.396 9.757 6.383", "In 8.715 10.860 6.929", "In 9.186 2.763 6.765", "In 3.407 7.131 10.446", "In 4.020 8.311 2.039", "In 3.768 5.182 0.584", "In 9.296 1.073 0.059", "In 4.516 1.837 0.990", "In 1.049 4.565 10.928", "In 9.430 3.585 10.253", "In 1.933 12.076 1.459", "In 7.120 7.552 5.051", "In 9.659 6.439 7.823", "In 7.137 8.975 2.109", "In 0.657 4.956 2.434", "In 10.148 8.529 4.489", "In 6.535 2.448 8.306", "In 6.470 8.459 8.046", "Zn 6.181 5.832 1.991", "Zn 9.126 8.780 9.939", "Zn 6.567 5.849 10.367", "Zn 1.010 8.304 9.407", "Zn 5.064 3.052 3.514", "Zn 1.255 11.695 8.579", "Zn 1.259 7.675 0.212", "Zn 11.150 6.549 10.894", "Zn 8.462 2.926 2.943", "Zn 11.315 6.162 5.173", "Zn 11.678 4.016 7.894", "Zn 4.458 12.284 3.594", "Zn 2.200 2.301 3.562", "Zn 11.593 0.629 7.359", "Zn 12.368 1.146 10.640", "Zn 3.455 10.388 6.767", "Zn 11.591 2.935 4.797", "Zn 9.379 0.735 4.410", "Zn 2.967 1.308 10.831", "Zn 3.739 7.377 6.968", "Zn 8.530 6.903 12.207", "Zn 11.613 1.345 2.304", "Zn 8.856 10.503 12.082", "Zn 0.118 12.285 4.496", "Zn 4.779 11.145 0.266", "Zn 6.615 0.964 5.265", "Zn 9.301 0.512 9.586", "Zn 4.024 10.087 9.474", "Zn 0.565 9.420 2.450", "Zn 11.259 10.661 9.439", "Zn 3.827 5.540 4.160", "Zn 10.538 4.551 0.629", "Zn 6.878 11.302 9.845", "Zn 6.440 1.234 11.261", "Zn 1.117 5.967 7.792", "Zn 7.224 12.331 2.123", "Zn 11.046 7.493 1.816", "Zn 1.653 7.767 4.769", "Zn 7.324 4.165 0.125", "Zn 1.040 2.526 0.668", "Zn 6.041 8.735 11.443", "Zn 1.713 2.537 8.173", "Zn 5.960 10.251 4.765", "Zn 6.781 4.262 5.028", "Zn 3.986 2.595 5.989", "Zn 1.674 4.529 5.373", "Zn 4.241 3.646 10.018", "Zn 10.031 10.967 2.298", "Zn 2.662 10.333 4.143", "Zn 6.508 5.442 7.604", "Zn 8.770 5.897 2.792", "Zn 4.380 0.578 8.290", "Zn 1.899 10.604 11.341", "Zn 11.769 10.819 12.181", "O 4.814 4.200 5.130", "O 5.435 9.255 0.809", "O 8.405 0.437 6.055", "O 5.077 3.681 1.729", "O 0.294 11.838 6.338", "O 4.176 11.027 5.116", "O 8.749 4.287 1.590", "O 3.036 12.077 11.915", "O 7.110 5.736 3.864", "O 10.312 11.735 0.532", "O 5.396 1.482 6.778", "O 2.023 9.390 5.907", "O 2.195 3.045 6.391", "O 3.914 1.605 4.175", "O 8.254 8.848 3.846", "O 2.304 8.661 3.135", "O 8.556 2.090 8.714", "O 2.597 1.698 1.681", "O 9.146 7.026 5.907", "O 11.246 4.521 11.132", "O 5.858 4.290 9.120", "O 7.647 6.765 8.569", "O 0.296 9.796 8.449", "O 3.415 2.108 9.047", "O 3.773 11.244 2.093", "O 11.774 5.865 7.066", "O 5.698 6.898 6.571", "O 12.352 4.691 4.477", "O 4.340 6.259 2.452", "O 5.382 10.500 10.766", "O 2.446 7.086 8.467", "O 5.939 0.355 0.657", "O 3.171 11.520 8.355", "O 9.628 2.722 4.612", "O 10.780 12.334 3.494", "O 7.920 2.533 11.656", "O 10.389 6.574 3.441", "O 8.307 5.253 11.082", "O 11.771 3.377 1.636", "O 11.035 9.307 2.593", "O 7.662 7.034 1.528", "O 10.385 6.571 0.291", "O 3.203 7.308 0.185", "O 8.713 1.205 2.064", "O 10.470 1.668 10.792", "O 1.740 4.496 0.608", "O 6.063 0.644 9.373", "O 5.830 5.429 12.340", "O 0.221 0.671 0.813", "O 2.374 4.274 3.485", "O 5.593 8.648 3.621", "O 6.889 2.521 4.050", "O 9.808 4.375 8.306", "O 10.421 9.899 10.953", "O 0.918 4.280 8.818", "O 10.325 9.985 5.990", "O 7.375 3.841 6.798", "O 1.348 2.416 11.152", "O 1.142 11.195 3.256", "O 8.151 10.676 1.554", "O 7.985 8.680 11.549", "O 10.214 11.869 8.266", "O 7.895 9.966 8.799", "O 10.449 7.504 9.388", "O 2.641 6.340 5.607", "O 11.269 2.459 6.751", "O 8.192 12.166 11.057", "O 12.174 8.037 5.116", "O 0.491 6.947 1.834", "O 7.066 9.584 6.248", "O 0.535 1.082 8.689", "O 3.204 5.058 10.798", "O 5.447 7.473 10.064", "O 0.340 11.584 10.560", "O 4.485 9.080 7.827", "O 0.719 6.904 10.844", "O 0.392 1.725 3.898", "O 2.580 9.125 10.355", "O 0.893 9.777 0.478", "O 6.422 11.998 3.865", "O 4.672 2.285 11.416"], "greatest_shear_stress_from_being_held_cubic_GPa": 1.0}, "network_in_r²SCAN": {"percent_of_atoms_by_their_number_of_bonds": {"In": {"4": 6, "5": 56, "6": 39}, "Zn": {"3": 2, "4": 83, "5": 15}, "O": {"3": 9, "4": 89, "5": 2}}, "bonds'_quartiles_Å": {"In–O": [2.106, 2.168, 2.231], "Zn–O": [1.951, 1.985, 2.032]}, "percent_of_linked_polyhedra_that_share": {"a corner": 83, "an edge": 16, "a face": 0}, "radius_of_a_cell's_widest_void_to_the_nuclei_Å": 2.6, "Bragg_strength": 0.19, "percent_of_crystal-like_atoms": 5, "mean_Bader_charges_e": {"In": 1.91, "Zn": 1.29, "O": -1.28}}, "edge_states_in_HSE06": {"highest_filled": {"atoms_that_it_is_spread_over": 9, "percent_on": {"In": 2, "Zn": 15, "O": 83}}, "lowest_empty": {"atoms_that_it_is_spread_over": 138, "percent_on": {"In": 18, "Zn": 35, "O": 46}}}, "warnings_on_these_values": ["permittivities: soft_polar_mode"], "values": {"gap, in eV": {"r²SCAN": 0.84, "TASK": 1.7, "HSE06": 1.93, "HISS": 2.81, "DD-PBE0": 2.64, "DD-RSH-CAM": 3.46, "G₀W₀ on r²SCAN": 2.19}, "valence edge against a reference at the O atoms, in eV": {"r²SCAN": -9.98, "TASK": -10.48, "HSE06": -10.82, "HISS": -11.83, "DD-PBE0": -11.24, "DD-RSH-CAM": -12.11}, "conduction edge against a reference at the O atoms, in eV": {"r²SCAN": -9.15, "TASK": -8.78, "HSE06": -8.88, "HISS": -9.02, "DD-PBE0": -8.6, "DD-RSH-CAM": -8.65}, "electron's effective mass, in m₀": {"r²SCAN": 0.193, "TASK": 0.257, "HSE06": 0.235}, "optical permittivity ε∞": {"r²SCAN": 4.53, "DD-PBE0": 3.95}, "ions' part of the static permittivity": {"r²SCAN": 9.2}, "density, in g/cm³": {"r²SCAN": 5.97}, "mean In–O bond, in Å": {"r²SCAN": 2.178}, "mean Zn–O bond, in Å": {"r²SCAN": 2.003}, "mean number of bonds of In": {"r²SCAN": 5.33}, "mean number of bonds of Zn": {"r²SCAN": 4.13}, "mean number of bonds of O": {"r²SCAN": 3.94}}, "ageing_in_r²SCAN": {"trials": 315, "of_which_lowered_the_cell": 0, "lower_forms_taken": 0, "each_cell's_fall_in_energy_eV": [0.0], "like_trials_afterwards_at_random_sites": 24, "falls_of_over_0.04_eV_in_those": []}, "note_on_the_runs": "A run of the ageing, or of its test, holds dozens to hundreds of relaxations, of which only the longest gives the steps and atoms below. A figure in a warning there is one run's.", "run_times": ["anneals by molecular dynamics, and relaxations with a learned potential, and not DFT, 10 runs (153 atoms): 109 to 1,010 s each on one shared H100.", "r²SCAN relaxation of the atoms and the volume, in our DFT code (153 atoms): 31 s on 16 vCPUs (AMD EPYC).", "r²SCAN relaxations that age the cell, in our DFT code (154 atoms): 891 s on one H200.", "permittivities by perturbation theory, in r²SCAN and then DD-PBE0, in our DFT code (153 atoms): 134 s on one H200.", "single points in r²SCAN, TASK, HSE06, HISS, DD-PBE0, DD-RSH-CAM, with the search for lower states, in our DFT code (153 atoms): 153 s on one H200.", "G₀W₀ on r²SCAN, in our DFT code (153 atoms): 38 s on one H200.", "effective masses by perturbation theory, in r²SCAN, TASK and HSE06, in our DFT code (153 atoms): 19 s on one H200.", "r²SCAN relaxations that test the cell's ageing, in our DFT code (152 atoms): 67 s on one H200."]}